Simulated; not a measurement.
{"formula": "Sr2AgIn3", "space_group": "Cm", "property": "phonon-limited electrical resistivity", "method": {"name": "Harmonic phonons and their coupling to the electrons by linear response in r²SCAN, without spin–orbit coupling, and then the Boltzmann equation, whose result our own script scales to the converged plasma energy", "program": "dft", "known_error": "In our tests it gave 0.35 to 1.6 times the measured resistivities of 37 compounds, and typically 0.85 times."}, "notes": ["The mesh of phonons stands for a supercell 12 Å wide. The electrons' smearing of 0.4 eV, with which the phonons were calculated, can hide a weak charge-density wave. For the sums over the Fermi surface, the phonons and their coupling were interpolated onto a much denser mesh.", "The resistivity that is given without an axis is the inverse of the conductivity's mean over directions, the mean free path is a mean too, and the plasma energy a root mean square.", "In our tests on 20 superconductors, λ in r²SCAN was typically 1.5 times the value inferred from experiment."], "structure": {"cell": {"a": 11.721, "b": 4.943, "c": 8.017, "beta": 132.19}, "sites": [["Sr", "2a", 0, 0, 0], ["Sr", "2a", 0.0885, 0, 0.5923], ["Ag", "2a", 0.3786, 0, 0.5782], ["In", "2a", 0.3838, 0, 0.1954], ["In", "2a", 0.6992, 0, 1.0032], ["In", "2a", 0.7161, 0, 0.4092]], "relaxed_in": "r²SCAN", "starting_structure": "a calculated one from the Alexandria database"}, "values": {"resistivity_300K_microohm_cm": 44, "principal_resistivity_300K_microohm_cm": [31, 47, 66], "directions_of_principal_resistivity": ["along b", "at 16° to a", "at 26° to c"], "resistivity_rise_300K_percent_per_K": 0.34, "resistivity_77K_microohm_cm": 9.5, "resistivity_of_8nm_wire_along_best_of_three_axes_300K_microohm_cm": 50, "current_weighted_mean_free_path_300K_nm": 6.5, "drude_lifetime_300K_fs": 9.4, "electronic_thermal_conductivity_by_wiedemann_franz_300K_W_per_m_K": 17, "plasma_energy_eV": 3.4, "principal_plasma_energy_eV": [2.8, 3.4, 4.0], "directions_of_principal_plasma_energy": ["at 24° to c", "at 18° to a", "along b"], "root_mean_square_fermi_speed_1e6_m_per_s": 0.5, "states_of_both_spins_at_fermi_level_per_eV_per_atom": 0.52, "electron_phonon_coupling_lambda": 0.43, "transport_electron_phonon_coupling": 0.45, "phonon_energy_below_which_half_of_the_transport_coupling_lies_meV": 8.6, "phonon_energy_below_which_half_of_the_resistivity_at_77K_lies_meV": 8.0}, "ground_state": {"method": "r²SCAN", "program": "dft", "energy_above_hull_meV_per_atom": 9, "magnetic_order": "none"}, "notes_on_the_results": {"notes": ["In μΩ cm, the resistivity is 1207 times the transport coupling, λ_tr, over the square of the plasma energy in eV, times 0.99 for how fully 300 K excites the phonons, and times 0.97 for the rest: the current favours the states that scatter least, and the bands change within kT of the Fermi level. The rise with temperature and the value at 77 K are by Ziman's formula, which at 77 K lay 10 to 80% above the full Boltzmann equation in our tests.", "The wire is a square one along b, the best of three directions at right angles, whose walls scatter every electron diffusely. Wires in other directions may differ: in our two tests on cubic metals, they gave up to 7% more in NiAl, and about twice as much in ReO₃.", "The mean free path isn't scaled to the converged plasma energy, and its convergence with the mesh for the Fermi surface wasn't checked. With an eighth of the points on the mesh for the Fermi surface, the resistivity comes out within 1%, and the wire's differs by under 1%. The full mesh's density of states is within 3% of the converged one. The phonons' own mesh wasn't refined. At q = (0, 0, 0.5), q = (0.5, 0.5, 0), q = (0.5, 0.5, −0.5), q = (0.5, 0.5, −1) and q = (1, 0, 0) in the reciprocal axes of the cell that is given, where a distortion would double the primitive cell, the phonons are merely interpolated, so an instability there could be missed."]}, "run_times": {"this_property": ["r²SCAN single point, 2 runs (6 atoms): 12 s (60 k-points) and 38 s (540 k-points) on 4 vCPUs (Intel Xeon).", "r²SCAN relaxation (6 atoms, 256 k-points, 2 steps): 14 s on 16 vCPUs (Intel Xeon).", "r²SCAN DFPT electron–phonon coupling with its ground state, Boltzmann resistivity and Eliashberg equations (6 atoms, 324 k-points, 12-point q-mesh, 6,144-point fine k- and q-mesh): 36 min on 60 vCPUs (AMD EPYC).", "Together these used 36 vCPU-hours."]}}